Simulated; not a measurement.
{"formula": "K3CmSi2O7", "space_group": "P6_3/mmc", "property": "band gap", "method": {"name": "HSE06, without phonons or spin–orbit coupling, but for the values that name the coupling", "program": "dft", "known_error": "We have no test on such magnets, and in our tests on four magnetic dioxides of actinides HSE06 missed the measured gap by 0.3 eV on average."}, "notes": ["The least direct gap is taken within one spin.", "That is with the moments along c, and is only an estimate, since a magnet's band edges may be other states in the two methods.", "The remaining notes are on the crystal's structure and ground state.", "Nearly all the compounds of Cm from which the hull is built are copies of like elements' compounds, so a missing competing phase is likelier than usual.", "r²SCAN can choose the wrong magnetic order, or give one to a crystal that really has none."], "caution": "The crystal's structure or ground state is in some doubt; see the notes after the results.", "structure": {"cell": {"a": 5.867, "c": 14.349}, "sites": [["K", "2b", 0, 0, 0.25], ["K", "4f", "1/3", "2/3", 0.5863], ["Cm", "2a", 0, 0, 0], ["Si", "4f", "1/3", "2/3", 0.1353], ["O", "2c", "1/3", "2/3", 0.25], ["O", "12k", 0.1819, 0.3638, 0.0993]], "relaxed_in": "r²SCAN", "starting_structure": "a guess, made by putting other elements into another crystal's structure, with its cell estimated from like compounds, by learned potentials and a fit to DFT's volumes"}, "values": {"band_gap_eV": 4.6, "gap_type": "indirect", "valence_top_at": "K", "conduction_bottom_at": "Γ", "least_direct_gap_eV": 4.77, "least_direct_gap_at": "Γ", "band_gap_with_spin_orbit_eV": 4.08}, "ground_state": {"method": "r²SCAN", "program": "dft", "energy_above_hull_meV_per_atom": 9, "band_gap_eV": 3.18, "band_gap_with_spin_orbit_eV": 2.66, "magnetic_order": "ferromagnetic", "kind_of_order_is_decided_in_this_method": false}, "notes_on_the_results": {"notes": ["Both edges belong to the majority spin.", "The gap with spin–orbit coupling is HSE06's, less the 0.52 eV that the coupling takes from the gap in r²SCAN on this structure.", "The remaining notes are on the crystal's structure and ground state.", "The crystal lies 9 meV per atom above another structure of this formula, one built by analogy with a form of K₃GdSi₂O₇, in space group P6_3/mcm.", "The magnetic order is undecided, since the lowest states are too close to rank with confidence.", "The gap depends on the order: in r²SCAN and on the same k-points, another state, with opposed spins and no net moment, has a gap that is 0.05 eV wider."]}, "run_times": {"this_property": ["HSE06 single point with band energies (26 atoms, 32 k-points, bands at 2 k-points, spin-polarised): 5.2 min on 16 vCPUs (Intel Xeon)."]}}